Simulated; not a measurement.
{"formula": "FeRh2B", "space_group": "Pnma", "property": "electric field gradients and quadrupole couplings", "method": {"name": "r²SCAN", "program": "dft", "known_error": "In our tests on 74 crystals, none a known magnet or with a U, 83 quadrupole couplings lay typically 10% from the measured ones, but small ones can be far off, and in four salts with nearly degenerate d orbitals Fe's Mössbauer splittings were mostly 1.6 to 3 times too large."}, "notes": ["The gradients are for atoms at rest. Vzz is the tensor's principal value of largest size. A coupling is the size of eQVzz/h, for the isotope's tabulated quadrupole moment Q (Stone, IAEA, INDC(NDS)-0833, 2021).", "The gradients are those of the magnetic state, whose order, uneven filling of the orbitals or slight distortion can give a site a gradient or an asymmetry that the structure's symmetry forbids. Where it makes a site's atoms differ, the largest is given. An NQR line leaves out the hyperfine field of that order, which would split it.", "The remaining notes are on the crystal's structure and ground state.", "r²SCAN puts the magnetic metals Cr, Fe and Co too low in energy beside many of their compounds, so one that has been made can seem unstable, most of all where that element is among its competing phases.", "r²SCAN can give a metal moments that are too large, or that the real one lacks, and can choose the wrong order."], "caution": "Some of these results are doubtful; see the notes after them.", "structure": {"cell": {"a": 5.832, "b": 5.582, "c": 5.843}, "sites": [["Fe", "4c", 0.0061, 0.25, 0.0067], ["Rh", "8d", 0.1607, -0.001, 0.332], ["B", "4c", 0.1192, 0.25, 0.6187]], "relaxed_in": "r²SCAN", "starting_structure": "a calculated one from the Alexandria database"}, "values": {"sites": {"Fe": {"Vzz_1e21_V_per_m2": -1.31, "asymmetry": 0.12}, "Rh": {"Vzz_1e21_V_per_m2": -2.25, "asymmetry": 0.8}, "B": {"Vzz_1e21_V_per_m2": 0.21, "asymmetry": 0.91, "Vzz_axis": "at 78° to its shortest bond (to Rh)", "isotope": "11B", "quadrupole_coupling_size_MHz": 0.207, "highest_NQR_line_MHz": 0.117}}}, "ground_state": {"method": "r²SCAN", "program": "dft", "energy_above_hull_meV_per_atom": 39, "magnetic_order": "ferromagnetic"}, "notes_on_the_results": {"notes": ["By Löwdin's projections, B's p orbital along the axis of Vzz holds 0.87 electrons, and the two across it 0.89 each on average. These counts move charge from anions to cations, so they compare only between sites with like neighbours, and to about 0.03 electron. In our tests an imbalance of under 0.2 electron followed the gradient poorly.", "At Fe and Rh, a coarser mesh of k-points may change the gradient by up to a quarter, or by 0.04 × 10²¹ V/m² where it is small.", "Where the asymmetry is near 1, Vzz's sign and axis say little."]}, "run_times": {"this_property": ["r²SCAN single point with electric field gradients, 2 runs (16 atoms, spin-polarised): 53 s (432 k-points) and 83 s (972 k-points) on 16 vCPUs (AMD EPYC).", "r²SCAN single point (16 atoms, 432 k-points, spin-polarised): 54 s on 16 vCPUs (AMD EPYC).", "Together these used 51 vCPU-minutes."]}}